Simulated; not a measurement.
{"formula": "SrFe2As2", "space_group": "I4/mmm", "property": "the optical frequencies, with the atoms that move in each", "method": {"name": "lattice dynamics at Γ, starting from the crystal as relaxed in vdW-DF3-opt2", "program": "VASP 6.6.1", "run_in": "vdW-DF3-opt2", "as_run": ["VASP calculated the vibrations at Γ from displacements in vdW-DF3-opt2, for the relaxed crystal, in its magnetic order and averaged over that order's domains."], "in_general": "The harmonic frequencies at the zone centre of the primitive cell are calculated in the ground state's own method and magnetic order, for a metal or an insulator. They leave out the longitudinal shift, anharmonicity and the rest of the zone, so they can't show that a crystal is stable. Against 15 or more crystals' measurements, r²SCAN's and HSE06's highest frequency was typically 2 or 3% off, more if soft. Our DFT code gives the force constants, or VASP the forces on displaced atoms, from which our own scripts take them. The scripts impose the crystal's symmetry and the acoustic sum rule, and find the modes."}, "notes": ["VASP calculated the vibrations at Γ from displacements in vdW-DF3-opt2, for the relaxed crystal, in its magnetic order and averaged over that order's domains."], "values": {"lowest_optical_vibration_at_Γ_in_cm⁻¹": 113, "highest_vibration_at_Γ_without_the_longitudinal_shift_in_cm⁻¹": 295}, "structure": {"cell": {"a": 3.896, "c": 12.017}, "sites": [["Sr", "2a", 0, 0, 0], ["Fe", "4d", 0, 0.5, 0.25], ["As", "4e", 0, 0, 0.3579]], "relaxed_in": "vdW-DF3-opt2", "starting_structure": "a measured one from the Crystallography Open Database"}, "notes_on_the_results": {"notes": ["Optical vibrations at Γ in cm⁻¹, each with the element that has the largest share of its kinetic energy: 113 (×2, 75% Sr), 116 (75% Sr), 128 (×2, 73% As), 183 (100% As), 229 (100% Fe), 274 (58% Fe), 276 (×2, 54% Fe), 295 (×2, 73% Fe).", "Each element's frequency in cm⁻¹, if one of its atoms moved in every primitive cell, all in step, with the other atoms held, as a root mean square over sites and directions: Sr 99, Fe 231 and As 187. That leaves out the forces between an atom and its own copies, the nearest 3.9 Å away, so an atom that moved alone could be far faster. The root mean square of all the frequencies at Γ, with the three acoustic ones as zero, is 193 cm⁻¹."]}, "run_times": {"this_calculation": ["VASP, vdW-DF3-opt2 forces in one displaced cell for Γ phonons, 7 runs (10 atoms, 504 k-points, spin-polarised): 11 to 50 min each on 16 vCPUs, summing to 3.0 h."]}}